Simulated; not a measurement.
{"formula": "RbAlSiO4", "space_group": "Pna2_1", "property": "point defect", "of": {"defect": "Mn on Al's site"}, "method": {"name": "r²SCAN supercell at one k-point, searched from several starting structures in PBEsol, relaxed in VASP, given its energies by single points in our DFT code, corrected for its size, and set against HSE06's band edges", "program": "VASP 6.6.1 for the supercells' structures, with our DFT code for their energies, our DFT code for the band edges and the permittivity, and pydefect 0.10.1 for the correction", "known_error": "Twenty-nine levels of Ti to Cu, nearly all in tetrahedral semiconductors, were 0.2 eV from measured ones on average, but both in gaps of over 3.5 eV were 0.8 too high; formation energies were 0.5 eV off for Schottky and Frenkel pairs, nearly all in halides, and a like calculation of neutral oxygen vacancies was 0.8 eV off. All those tests but the oxygen vacancies' had VASP's energies for the supercells, and not our DFT code's. The cells weren't relaxed again in our DFT code, which would usually change the energies only slightly. A capture's relaxation and emission peak are more sensitive to that."}, "notes": ["Charges from +4 to −2 were calculated, in a supercell of 56 atoms whose images lie 10.2 Å apart. There, at one mean-value k-point, away from Γ, VASP relaxed 38 defect structures with PBEsol, and then, with r²SCAN, the best at each charge that the defect held. A relaxation stops, often at its first step in the second functional, once it is predicted to gain under 4 meV more in the first or 8 meV in the second, and that gain is counted. One that runs out of steps may have up to 50 meV left. The size correction (after Kumagai and Oba) uses a static permittivity of 6.5 to 7.7 by axis.", "Where Mn has a partly filled d or f shell, its levels are less sure, since r²SCAN misplaces such a shell.", "The remaining notes are on the crystal's structure and ground state.", "The gap in r²SCAN is typically 20 to 30% too narrow, by our tests."], "caution": "Some of these results are doubtful; see the notes after them.", "values": {"host_band_gap_eV": 6.25, "stable_charges": [2, 1, 0, -1], "transition_levels": [{"charges": "+2/+1", "above_valence_band_eV": 0.93, "below_conduction_band_eV": 5.33}, {"charges": "+1/0", "above_valence_band_eV": 1.89, "below_conduction_band_eV": 4.36}, {"charges": "0/-1", "above_valence_band_eV": 3.68, "below_conduction_band_eV": 2.57}], "formation_energy_with_fermi_level_at_valence_band_top_eV": {"+2": -2.13, "+1": -1.21, "0": 0.69, "-1": 4.37}, "formation_energy_with_fermi_level_in_mid_gap_eV": 0.69, "growth_for_these_energies": {"favours_the_defect": "most", "chemical_potentials_from_elements_at_0_K_eV": {"Mn": -2.01, "Al": -5.69}, "in_equilibrium_with": ["solid Mn₃O₄", "solid Rb₃Mn₁₆O₃₂ from the Materials Project", "solid Rb₂Si₂O₅ (structure by analogy)", "solid RbAlSi₂O₆ (structure by analogy)"]}, "unpaired_electrons": {"+2": 2, "+1": 3, "0": 4, "-1": 5}, "capture_of_a_carrier": {"charge_before": -1, "captures": "hole", "zero_phonon_line_eV": 3.68, "relaxation_energy_eV": 1.65, "mean_phonon_energy_meV": 67, "huang_rhys_factor": null, "classical_barrier_to_nonradiative_capture_eV": 0.62, "emission_peak_if_radiative_eV": 2.03, "emission_width_at_300_K_eV": 0.85}}, "structure": {"cell": {"a": 8.756, "b": 9.209, "c": 5.324}, "sites": [["Rb", "4a", 0.0011, 0.2065, 0], ["Al", "4a", 0.1875, 0.5832, 0.0196], ["Si", "4a", 0.1934, 0.416, 0.52], ["O", "4a", 0.0097, 0.415, 0.5184], ["O", "4a", 0.2423, 0.9595, 0.743], ["O", "4a", 0.2429, 0.0337, 0.2237], ["O", "4a", 0.2476, 0.7564, 0.1024]], "relaxed_in": "r²SCAN", "starting_structure": "a calculated one from the Materials Project"}, "ground_state": {"method": "r²SCAN", "program": "our DFT code", "energy_above_hull_meV_per_atom": 0, "magnetic_order": "none"}, "notes_on_the_results": {"notes": ["Aligned by the mean electrostatic potential, HSE06's valence-band top lies 0.83 eV below r²SCAN's, and its conduction-band bottom 0.22 eV above r²SCAN's, whose gap is 5.20 eV with the supercell's settings. Unless it is said below, a deep level stays put while those edges move, so its depth changes by that edge's shift.", "The formation energies and levels are from single points in our DFT code with r²SCAN, at the same k-point, on the structures that VASP relaxed: the perfect cell's and the defect's at charges of +4, +2, +1, 0, −1 and −2. The elements' energies are our DFT code's too, as the chemical potentials are. The structures, the spins, the orbitals that decide which states count and the relaxation that follows a capture are VASP's. So are r²SCAN's own gap and band edges above, and the energy by which the perfect crystal traps a carrier, which therefore compares only roughly with the energies here.", "At a charge of +2, with two unpaired electrons and 86% of the atoms' spin on one Mn, it has 4 O at 1.67 to 1.71 Å, where Al had 4 O at 1.73 to 1.76 Å. At a charge of +1, with three unpaired electrons and 92% of the atoms' spin on one Mn, it has 4 O at 1.74 to 1.81 Å, where Al had 4 O at 1.73 to 1.76 Å. At a charge of 0, with four unpaired electrons and 94% of the atoms' spin on one Mn, it has 4 O at 1.84 to 1.90 Å, where Al had 4 O at 1.73 to 1.76 Å. At a charge of −1, with five unpaired electrons and 95% of the atoms' spin on one Mn, it has 4 O at 1.99 to 2.01 Å, where Al had 4 O at 1.73 to 1.76 Å.", "At a charge of −1 the defect can capture a hole from the valence-band top, which frees 3.68 eV. The atoms then move, by 7.4 amu^½ Å in mass-weighted distance, and give 1.65 eV to phonons, so the emission peaks at 2.03 eV. Of that relaxation, 0.57 eV is the correction for the cell's size, mostly for the ions' polarisation beyond it. The motion and its forces are only those within the cell. By the forces that set off that motion, the phonons' mean energy is 67 meV, and so the Huang–Rhys factor is 25. That makes the band 0.79 eV wide at half its height in the cold, and 0.85 eV at 300 K. The two states' parabolas cross 0.62 eV up, which is the classical barrier to capture without light. Any error in HSE06's gap passes into these energies. Stiff modes rule the phonons' mean energy, and far softer ones the atoms' motion, so that Huang–Rhys factor can't be trusted. This isn't the light of a transition within Mn's own d or f shells, which wasn't calculated. The hole is taken from its band's edge, though by this method it first traps itself in this crystal, by 1.07 eV, which would lower the zero-phonon line by as much. In our tests in GaN, this method's emission peaks were 0.15 to 0.9 eV too low.", "With the Fermi level at the valence-band top, the formation energy is −0.42 eV at a charge of +4 and 13.51 eV at −2. By these runs those charges are never stable, and in a larger cell the defect may not keep them.", "O₂ is taken as no richer than at 1000 K and 1 bar, and all else is at 0 K. With the Fermi level less than 1.21 eV above the valence-band top, or less than 1.88 eV below the conduction-band bottom, its energy is below zero, so it would form until it had pushed the Fermi level back.", "By this method, the last hole at a charge of +2 is bound hardly more deeply, if at all, than one that traps itself in the perfect crystal, which gains 1.07 eV with its self-interaction avoided. So it may belong or pass to the host, and that charge may not be stable. Only the nearest neighbours are listed, so longer bonds may be left out. HSE06 often makes so wide a gap too narrow, by a few tenths of an eV or, in the widest, by over 2 eV, so levels may lie further from one edge or both than is given, and one just inside the true gap may be missed. The edges' error also passes into the formation energies of charged states, and of those with a shallow or localised carrier."]}, "run_times": {"this_property": ["Our DFT code, r²SCAN single point (28 atoms, 24 k-points): 16 s on 4 vCPUs (AMD EPYC).", "Our DFT code, HSE06 single point with band energies (28 atoms, 18 k-points, bands at 1 k-point): 2.0 min on 16 vCPUs (AMD EPYC).", "Our DFT code, r²SCAN single point with band energies (28 atoms, 54 k-points, bands at 4 k-points): 26 s on 4 vCPUs (AMD EPYC).", "Our DFT code, r²SCAN DFPT Γ-point phonons, permittivity and Born charges with their ground state (28 atoms, 24 k-points, further k-points of its own for the field's response): 70 s on 16 vCPUs (AMD EPYC).", "pydefect, finite-size charge corrections, 40 runs: 2 to 3 s each on 4 vCPUs (Intel Xeon), summing to 83 s.", "Our DFT code, r²SCAN single point, 7 runs (56 atoms, 1 k-point): from 14 s to 42 s (spin-polarised, charged cell) on 4 vCPUs (Intel Xeon), summing to 2.8 min.", "Its runs, timed or not, include those on the perfect crystal, and any on an element, but not those behind its hull of competing phases."]}}